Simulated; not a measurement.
{"molecule": "MgF(OH)", "what": "The cross section and rate for the ionisation of fluoro(hydroxo)magnesium by electrons, with its polarisability, in the gas", "formula": "HFMgO", "ligands": {"OH": "hydroxo"}, "about": "Each species is calculated as one molecule in vacuum, in its lowest form found. Molecules are chosen to fill series, and some have never been made.", "series": ["The ions of MF(OH), in the gas", "The ions of Mg(OH)X, in the gas", "The ions of MgFX, in the gas", "The ions of MgF₂₋ₙ(OH)ₙ, in the gas"], "method": {"structure": "The lowest form found of the neutral, a singlet, from starts that the learned potential OrbMol-v2 proposed. It was relaxed in ωB97X-D3(BJ), in PySCF.", "cross_section": "The binary-encounter-Bethe (BEB) model of Kim and Rudd (Phys. Rev. A 50, 3954), a formula with no fitted constant, on the binding and kinetic energies of Hartree–Fock orbitals from PySCF 2.15.1. Those are in def2-TZVP. The level with the largest share (100%) of the orbital that ωB97X-D3(BJ)'s ion lacks is moved to ωB97M-V's vertical ionisation energy, as is any that lies above that, and the others keep Hartree–Fock's energies, which are often too deep. The rates depend strongly on those levels, so they're rougher than the peak. It's the total over all the ions that a collision gives, but leaves out excitation followed by autoionisation. Orbitals of like energies are listed together. Atoms beyond Ne have that basis uncontracted, and SBKJC core potentials, after Huo and Kim (Chem. Phys. Lett. 319, 576). Ionisation from those cores is left out.", "on_G₀W₀'s_levels": "The same sum, on ωB97X-D3(BJ)'s orbitals in that basis, with their binding energies from PySCF's G₀W₀ (density-fitted, by analytic continuation), and with no level moved. Each estimates a band of the photoelectron spectrum, without spin–orbit coupling, though beyond about 20 eV a real band often breaks up into satellites. Levels that DFT puts deeper than 40 eV only keep DFT's energies, and are marked so. A level's make-up is Löwdin's, in the free atoms' orbitals.", "dipole_and_polarisability": "ωB97M-V without its VV10 term, in PySCF, with all electrons in x2c-TZVPPall and diffuse functions. The polarisability is the electronic part alone, from the dipole in small static fields."}, "checks_against_measurements": ["On 13 measured peak cross sections of main-group molecules (etchants, CO2 and halides of Si, Ga, Ge and Sn), BEB on Hartree–Fock's levels is off by a mean of 1.54 Å² (20.6%), and it misses the limits that were set beforehand (20% in values, 50% in their differences, and 85% of those with the right sign). Its mean signed error is -9.8%, and its largest is 3.71 Å². Its differences between related molecules are 38% off, and 10 of the 11 that are clearly not zero have the right sign. On those 13, BEB on G₀W₀'s levels is off by 22.7%, and misses the limits too. On 7 more (alcohols, oxides of nitrogen and C2H2), which are too few to judge, the two are off by 12.5% and 20.6%, or 16.1% and 19.5% with a rough value for SiMe4.", "The rates, and the cross sections away from the peak, aren't checked.", "On 240 measured photoelectron bands up to 20 eV, of 50 small closed-shell molecules with no metal (matched in order), G₀W₀ is off by a mean of 0.24 eV (1.6%) and at most 1.0 eV, which passes the limit of 3% that was set beforehand. On 58 measured first bands of closed shells, many with heavy atoms, G₀W₀ is off by a mean of 0.15 eV (1.3%) and at most 0.5 eV, which passes the limit of 3% that was set beforehand. Radicals' aren't checked.", "On 16 measured polarisabilities (of hydrides, halides, three metallocenes and OsO4), ωB97M-V is off by a mean of 0.31 Å³ (3.6%), which passes the limit of 6% that was set beforehand, as do its trends. It had no case like this one, so this counts as unchecked."], "vertical_ionisation_energy_eV": {"ωB97M-V": 11.33, "PBE0-D3(BJ)": 11.13, "r²SCAN-D4": 10.86, "B2GP-PLYP-D3(BJ)": 11.32, "CCSD(T)": 11.36}, "Hartree–Fock_orbitals_[binding_eV,kinetic_eV,electrons]": [[12.5, 55.5, 4, "moved to the ionisation energy"], [15.1, 79.3, 4], [15.8, 78.8, 2], [17.6, 50.8, 2], [34.1, 72.8, 2], [39.7, 104.9, 2], [557.8, 794.4, 2], [712.7, 1013.4, 2]], "BEB_cross_section_Å²": {"12 eV": 0.0912, "15 eV": 0.518, "20 eV": 1.56, "30 eV": 3.18, "50 eV": 4.66, "70 eV": 5.16, "100 eV": 5.26, "200 eV": 4.49, "500 eV": 2.81, "1000 eV": 1.75}, "its_peak": {"eV": 90, "Å²": 5.27}, "BEB_rate_coefficient_for_Maxwellian_electrons_m³_per_s": {"kT = 2 eV": {"value": 7.7e-17, "with_the_methods'_highest_and_lowest_ionisation_energies": [7.5e-17, 1e-16]}, "kT = 3 eV": {"value": 7.4e-16, "with_the_methods'_highest_and_lowest_ionisation_energies": [7.3e-16, 8.9e-16]}, "kT = 5 eV": {"value": 5.5e-15, "with_the_methods'_highest_and_lowest_ionisation_energies": [5.5e-15, 6.2e-15]}, "kT = 10 eV": {"value": 3.1e-14, "with_the_methods'_highest_and_lowest_ionisation_energies": [3.1e-14, 3.4e-14]}}, "on_G₀W₀'s_levels": {"G₀W₀_levels_[binding_eV,kinetic_eV,electrons,make-up]": [[11.4, 56.1, 4, "98% O 2p"], [13.5, 79.6, 4, "98% F 2p"], [14.2, 79.9, 2, "95% F 2p"], [16.6, 51.8, 2, "76% O 2p"], [29.7, 73.5, 2, "78% O 2s"], [34.4, 105.9, 2, "96% F 2s"], [521.4, 793.9, 2, "100% O 1s", "DFT's"], [671.2, 1012.9, 2, "100% F 1s", "DFT's"]], "BEB_cross_section_Å²": {"12 eV": 0.0847, "15 eV": 0.635, "20 eV": 1.85, "30 eV": 3.56, "50 eV": 5.16, "70 eV": 5.67, "100 eV": 5.75, "200 eV": 4.88, "500 eV": 3.04, "1000 eV": 1.89}, "its_peak": {"eV": 88, "Å²": 5.77}, "BEB_rate_coefficient_for_Maxwellian_electrons_m³_per_s": {"kT = 2 eV": 8.6e-17, "kT = 3 eV": 8.6e-16, "kT = 5 eV": 6.3e-15, "kT = 10 eV": 3.6e-14}, "agreement": "Its first level, at 11.36 eV, is within 1% of ωB97M-V's vertical ionisation energy. Its peak is 9% above that on Hartree–Fock's levels, and its rate at kT = 3 eV is 15% above theirs."}, "in_ωB97M-V": {"dipole_moment_D": 1.94, "mean_polarisability_Å³": 3.49}, "atoms_in_ωB97X-D3(BJ)_Å": "Mg 0.000 0.000 0.000; F -0.549 0.492 -1.596; O 0.538 -0.501 1.594; H 0.878 -0.717 2.451", "run_times": ["ωB97X-D3(BJ) relaxations of a neutral species, with its vibrations, and its single points in four functionals and with spin–orbit coupling, and its ions at that structure, its Hartree–Fock orbitals and its dipole in small fields, in PySCF (4 atoms): 76 s on 4 vCPUs (AMD EPYC).", "ωB97X-D3(BJ) single points of a neutral and its cation, with the neutral's Hartree–Fock orbitals and G0W0 levels, in PySCF (4 atoms): 13 s on 4 vCPUs (AMD EPYC)."]}